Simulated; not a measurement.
{"film": "amorphous In–Ga–Zn oxide (In:Ga:Zn = 2:1:1)", "defect": "an oxygen vacancy", "method": "Plane-wave PAW DFT in VASP 6.6.1, with the potentials In_d, Ga_d_GW, Zn, O and H, at 450 eV, in a periodic amorphous cell of about 72 metal atoms, made self-consistent at the one k-point (¼, ¼, ¼). Each run begins with a rough one in PBEsol, which in a charged cell gives a BRMIX warning, as it starts from neutral atoms. Every run is a single point at a structure that r²SCAN relaxed in our DFT code, in a cell that a learned potential had quenched. A defect's structure is a minimum from a search about one site. It needn't be the lowest there, nor its charge the stable one. The cell has one defect for about 100 O, and a uniform background cancels any charge. Its O are matched to the perfect film's by the least movement, which also names any vacant site, and a distance from the defect is from the nearest of that site and its H. r²SCAN and LAK are meta-GGAs, and HSE06 is a screened hybrid. A shift is a core electron's binding energy, as XPS sees it, less its element's mean in the perfect cell. An initial-state shift has no hole, and is that of the depth of r²SCAN's 1s level, for the metals too. A shift with the hole comes from the cost in total energy of taking an electron from one atom's O 1s, In 3d, Ga 2p or Zn 2p shell and out of the cell, while the valence electrons relax, without spin, and the atoms and the other core electrons are held. That cost less the 1s level's depth is set against its mean over eight O, or two atoms of that metal, drawn at random from the perfect cell, and the difference is added to the initial-state shift. A defect's cell is aligned with the perfect one on the levels of the half of the atoms that lie furthest from the defect. The atoms described are any hydroxyl's O, the nearest metal to any H on metal and, where electrons are trapped, the nearby metal or pair of metals whose spheres gain most s electrons in r²SCAN. Beside an H, those must also match the metals that hold the electrons in our DFT code. If that leaves no O or no metal, the most changed one is added, which is that within 4 Å whose 1s level the defect moves most, up or down. In, Ga and Zn count as bonded to O within 2.65, 2.35 and 2.5 Å, and to H within 2.45, 2.2 and 2.25, and H to O within 1.3.", "film's_making": "The film is modelled by 8 cubic, periodic and stoichiometric cells of 171 atoms, with no surface and no hydrogen of their own. A learned potential cooled each from a melt, at 10 K/ps from 1,900 to 700 K, at no pressure. r²SCAN relaxed the cells to zero pressure, though a cube keeps a shear stress of about 1 GPa, and aged them: it put a vacancy (neutral, and +2) or a proton at each O, or a hydride beside each metal atom, relaxed, undid that and relaxed again, and kept any form that was over 0.04 eV lower with no O–O or metal–metal bond. A wider search can still find lower ones. A sputtered or ALD film isn't made so, and its structure may differ.", "known_errors": "An initial-state shift can have the wrong sign beside a defect: in our first 450 or so defects, r²SCAN's hole added 0.4 to 1.0 eV at a hydroxyl, and took 0.3 to 1.0 eV from a metal with trapped electrons, 0.2 ± 0.1 from a hydride's metal and 0.1 ± 0.2 from an O beside a vacancy. Beside a charged defect that was alone, with no free carriers, the shifts would be roughly 0.2 eV higher for each positive charge and lower for each negative one, which can be 100% of them, and that isn't added. The few drawn atoms leave the zero of the shifts with a hole unsure by about 0.04 eV, or 8% of a shift of 0.5 eV. In five defects' cells, a cutoff of 600 eV or four k-points moved r²SCAN's shifts by at most 0.01 eV, or 2% of their mean size. Between gases, such shifts were within about 5% of those of PySCF with all electrons, though each metal had only two or three gases. No larger cell was tried, and no second code has repeated a film.", "lab_check": "Against hydroxyls' measured O 1s shifts in eight crystalline hydroxides and oxyhydroxides, r²SCAN's were 14% (0.16 eV) off on average, mostly too small, which passes our bar of 25%. LAK's and HSE06's were 12% off. In amorphous InGaZnO₄, ZnGa₂O₄ and ZnAl₂O₄, seven separations of O 1s from a metal's line, less the same in that metal's own oxide, were 92% (0.23 eV) off in r²SCAN, which misses that bar, though the sources themselves scatter by 0.1 to 0.3 eV. The shifts of metal–metal bonds in GaSe and InSe had the right sign and were 33% too small, but are too few for a test. No shift at a vacancy or a hydride was checked.", "series": "XPS shifts: oxygen vacancies in amorphous In–Ga–Zn oxide (In:Ga:Zn = 2:1:1)", "cell": {"name": "cell 1, site 144, from a later search", "atoms_with_no_defect": "In36 Ga18 Zn18 O99", "side_Å": 13.07, "film's_density_g/cm³": 6.1}, "charge": "+2", "metals_about_the_vacant_site_in_the_perfect_film": "In2GaZn", "atoms_within_4_Å_of_the_defect_or_described_below,_by_their_numbers_in_this_cell,_xyz_in_Å": "the vacant site: 0.00 0.00 0.00; O 127: -0.79 0.60 -1.27; In 20: 1.11 1.63 -0.83; Ga 47: -2.34 0.58 -0.23; In 17: 0.05 -0.80 -2.56; Zn 68: 1.02 -1.94 1.60; O 101: 1.94 0.02 -2.00; O 141: 1.29 2.37 1.17; O 113: 0.08 -2.52 -1.57; O 121: -0.71 -2.61 1.49; O 165: 0.67 -0.47 2.98; O 115: -2.77 -1.38 -0.39; O 123: 2.53 -1.86 0.38; O 98: -1.74 2.64 0.20; O 117: -3.00 0.65 1.51; In 15: -1.43 -3.15 -0.31; Zn 61: 1.27 1.42 2.91; O 80: 0.32 3.31 -1.76", "atoms": [{"line": "O 1s of atom 127", "is": "the most changed O within 4 Å", "neighbours_(and_how_many_O_each_metal_has)": "Ga at 1.87 Å (5 O), In at 2.08 Å (4 O), In at 2.21 Å (5 O)", "from_the_defect_Å": 1.61, "in_the_perfect_film": "Ga at 1.91 Å (5 O), In at 2.06 Å (5 O), In at 2.09 Å (5 O)", "moved_from_there_Å": 0.98, "initial-state_shift_in_r²SCAN_eV": 0.64, "of_which_the_change_from_the_perfect_film_eV": 0.68, "shift_with_the_hole_eV": {"r²SCAN": 0.61, "LAK": 0.65, "HSE06": 0.65}}, {"line": "Zn 2p of atom 68", "is": "the most changed metal within 4 Å", "neighbours": "O at 1.86, 1.94, 2.05 and 2.12 Å; nearest metal Zn at 2.71 Å", "from_the_defect_Å": 2.72, "in_the_perfect_film": "O at 1.91, 1.95, 1.97 and 2.01 Å; nearest metal Zn at 3.06 Å", "moved_from_there_Å": 0.79, "initial-state_shift_in_r²SCAN_eV": -0.05, "of_which_the_change_from_the_perfect_film_eV": 0.41, "shift_with_the_hole_eV": {"r²SCAN": -0.13, "LAK": -0.12, "HSE06": -0.13}}], "other_atoms_within_4_Å": {"columns": "the atom (and its neighbours), its distance from the defect in Å, its initial-state shift in r²SCAN, and the change in that from the perfect film, in eV", "rows": ["In 20 (5 O) 2.14 0.34 0.24", "Ga 47 (5 O) 2.42 0.38 0.23", "In 17 (4 O, was 5 O) 2.68 0.09 0.12", "O 101 (In3Zn) 2.78 0.60 0.09", "O 141 (In2GaZn) 2.94 0.67 0.28", "O 113 (In3) 2.97 -0.47 -0.05", "O 121 (InGaZn) 3.08 -0.47 0.07", "O 165 (InZn3) 3.09 0.05 -0.14", "O 115 (In2Ga2) 3.11 0.40 0.08", "O 123 (In2Zn) 3.17 -0.33 -0.12", "O 98 (In2Ga2) 3.17 0.48 0.19", "O 117 (In2Ga) 3.42 0.21 0.48", "In 15 (5 O) 3.48 -0.09 -0.08", "Zn 61 (4 O) 3.48 0.16 -0.08", "O 80 (InGaZn) 3.76 -0.05 -0.10"]}, "initial-state_shifts_in_r²SCAN_of_the_cell's_98_O": {"mean_change_from_the_perfect_film_of_the_11_within_4_Å_eV": 0.13, "greatest_eV": {"here": 1.02, "at_the_same_sites_in_the_perfect_film": 1.03}, "number_over_+0.8_eV": {"here": 1, "at_the_same_sites_in_the_perfect_film": 1}}, "rough_addition_to_the_shifts_beside_the_defect_if_it_were_alone,_with_no_background_or_free_carriers,_as_a_point_charge_in_the_film's_calculated_static_permittivity_eV": 0.37, "mean_seconds_for_one_hole_on_16_vCPUs,_with_the_last_two_starting_from_r²SCAN's_orbitals": {"the start in PBEsol": 280, "r²SCAN": 470, "LAK": 538, "HSE06": 2717}, "run_times": ["r²SCAN ground state, with core levels and field gradients, in VASP, 2 runs (170 to 171 atoms): 624 to 657 s each on 16 vCPUs (AMD EPYC, Intel Xeon).", "single points with a core hole in r²SCAN, then LAK, then HSE06, in VASP, 2 runs (170 atoms): 3,246 to 4,769 s each on 16 vCPUs (AMD EPYC, Intel Xeon).", "LAK ground state, with core levels and field gradients, in VASP (170 atoms): 758 s on 16 vCPUs (Intel Xeon).", "HSE06 ground state, with core levels and field gradients, in VASP (170 atoms): 3,561 s on 16 vCPUs (AMD EPYC)."]}